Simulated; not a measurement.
{"formula": "MgNi6Zn5", "space_group": "Immm", "property": "electric field gradients and quadrupole couplings", "method": {"name": "r²SCAN", "program": "our DFT code", "known_error": "In our tests on 74 crystals, 83 quadrupole couplings of various elements lay typically 10% from the measured ones, and within 25% four times in five, though small ones can be far off."}, "notes": ["The gradients are for atoms at rest. Vzz is the tensor's principal value of largest size. A coupling is the size of eQVzz/h, for the isotope's tabulated quadrupole moment Q (Stone, IAEA, INDC(NDS)-0833, 2021). A site's number counts its element's sites in the structure's order."], "caution": "Some of these results are doubtful; see the notes after them.", "values": {"sites": {"Mg": {"Vzz_1e21_V_per_m2": -0.32, "asymmetry": 0.18, "isotope": "25Mg", "quadrupole_coupling_size_MHz": 1.54, "highest_NQR_line_MHz": 0.458}, "Ni1": {"Vzz_1e21_V_per_m2": 1.49, "asymmetry": 0.19, "isotope": "61Ni", "quadrupole_coupling_size_MHz": 5.84, "highest_NQR_line_MHz": 2.94}, "Ni2": {"Vzz_1e21_V_per_m2": 1.65, "asymmetry": 0.1, "isotope": "61Ni", "quadrupole_coupling_size_MHz": 6.45, "highest_NQR_line_MHz": 3.23}, "Zn1": {"Vzz_1e21_V_per_m2": -1.89, "asymmetry": 0.34, "Vzz_axis": "along b", "isotope": "67Zn", "quadrupole_coupling_size_MHz": 5.57, "highest_NQR_line_MHz": 1.63}, "Zn2": {"Vzz_1e21_V_per_m2": -1.09, "asymmetry": 0.03, "Vzz_axis": "along b", "isotope": "67Zn", "quadrupole_coupling_size_MHz": 3.23, "highest_NQR_line_MHz": 0.968}, "Zn3": {"Vzz_1e21_V_per_m2": -1.12, "asymmetry": 0.4, "Vzz_axis": "along b", "isotope": "67Zn", "quadrupole_coupling_size_MHz": 3.31, "highest_NQR_line_MHz": 0.963}}}, "structure": {"cell": {"a": 3.856, "b": 6.372, "c": 11.56}, "sites": [["Mg", "2a", 0, 0, 0], ["Ni", "4h", 0, 0.2378, 0.5], ["Ni", "8l", 0, 0.2561, 0.1694], ["Zn", "2d", 0.5, 0, 0.5], ["Zn", "4i", 0, 0, 0.3305], ["Zn", "4j", 0.5, 0, 0.164]], "relaxed_in": "r²SCAN", "starting_structure": "a calculated one from the Alexandria database"}, "ground_state": {"method": "r²SCAN", "program": "our DFT code", "energy_above_hull_meV_per_atom": 16, "magnetic_order": "none"}, "notes_on_the_results": {"notes": ["At Zn2, a coarser mesh of k-points changes the gradient by 5%.", "At Zn3, a coarser mesh of k-points changes the gradient by 5%.", "The gradient at Ni1 and Ni2 is less sure than the known error says. In our repeats of gradients over 0.3 × 10²¹ V/m² that passed our other checks, our DFT code's and VASP's sizes differed by over a quarter at 17 of 48 sites of Ni and 12 of 44 of Ir, against 4% of all others.", "At Mg, Ni1 and Ni2, a coarser mesh of k-points may change the gradient by up to a quarter, or by 0.04 × 10²¹ V/m² where it is small."]}, "run_times": {"this_property": ["Our DFT code, r²SCAN single point with electric field gradients (12 atoms, 1,296 k-points): 26 s on 16 vCPUs (AMD EPYC).", "Our DFT code, r²SCAN single point with electric field gradients (12 atoms, 648 k-points): 33 s on 4 vCPUs (AMD EPYC).", "Together these used 9.1 vCPU-minutes."]}}